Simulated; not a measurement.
{"formula": "NiAl2O4", "space_group": "Cm", "property": "electric field gradients and quadrupole couplings", "method": {"name": "r²SCAN+U (U = 2.4 eV on Ni)", "program": "our DFT code", "known_error": "In our tests on 74 crystals, none a known magnet or with a U, 83 quadrupole couplings lay typically 10% from the measured ones, but small ones can be far off, and in four salts with nearly degenerate d orbitals Fe's Mössbauer splittings were mostly 1.6 to 3 times too large."}, "notes": ["The gradients are for atoms at rest. Vzz is the tensor's principal value of largest size. A coupling is the size of eQVzz/h, for the isotope's tabulated quadrupole moment Q (Stone, IAEA, INDC(NDS)-0833, 2021). A site's number counts its element's sites in the structure's order.", "The gradients are those of the magnetic state, whose order, uneven filling of the orbitals or slight distortion can give a site a gradient or an asymmetry that the structure's symmetry forbids. Where it makes a site's atoms differ, the largest is given. An NQR line leaves out the hyperfine field of that order, which would split it.", "The remaining notes are on the crystal's structure and ground state.", "In our tests on oxides of divalent Mn or Ni, the gap in r²SCAN with a U was mostly too narrow, by up to 1.8 eV.", "r²SCAN+U can choose the wrong magnetic order, or give one to a crystal that really has none."], "caution": "Some of these results are doubtful; see the notes after them.", "structure": {"cell": {"a": 9.883, "b": 5.718, "c": 13.87, "beta": 90.07}, "sites": [["Ni", "2a", 0, 0, 0], ["Ni", "2a", -0.0065, 0, 0.6253], ["Ni", "2a", 0.1637, 0, 0.1669], ["Ni", "2a", 0.3276, 0, 0.3339], ["Ni", "2a", 0.4939, 0, 0.4993], ["Ni", "2a", 0.835, 0, 0.834], ["Al", "2a", 0.3251, 0, 0.7067], ["Al", "2a", 0.3396, 0, 0.9584], ["Al", "2a", 0.6608, 0, 0.0443], ["Al", "2a", 0.6615, 0, 0.6629], ["Al", "2a", 0.6668, 0, 0.2879], ["Al", "2a", 0.9884, 0, 0.3786], ["Al", "4b", 0.084, 0.2479, 0.8348], ["Al", "4b", 0.2416, 0.2515, 0.499], ["Al", "4b", 0.414, 0.2499, 0.1673], ["O", "2a", 0.0134, 0, 0.7662], ["O", "2a", 0.1608, 0, 0.4247], ["O", "2a", 0.1695, 0, 0.9112], ["O", "2a", 0.3186, 0, 0.5777], ["O", "2a", 0.3397, 0, 0.0884], ["O", "2a", 0.4932, 0, 0.2432], ["O", "2a", 0.5063, 0, 0.7505], ["O", "2a", 0.6583, 0, 0.9119], ["O", "2a", 0.6669, 0, 0.4169], ["O", "2a", 0.807, 0, 0.5762], ["O", "2a", 0.8342, 0, 0.0891], ["O", "2a", 0.9882, 0, 0.2464], ["O", "4b", 0.0708, 0.2528, 0.0884], ["O", "4b", 0.0945, 0.2697, 0.5822], ["O", "4b", 0.2374, 0.2609, 0.7486], ["O", "4b", 0.257, 0.2524, 0.244], ["O", "4b", 0.3989, 0.2532, 0.4224], ["O", "4b", 0.4274, 0.2451, 0.912]], "relaxed_in": "r²SCAN+U (U = 2.4 eV on Ni)", "starting_structure": "a calculated one from the Materials Project"}, "values": {"sites": {"Ni1": {"Vzz_1e21_V_per_m2": 2.63, "asymmetry": 0.07, "isotope": "61Ni", "quadrupole_coupling_size_MHz": 10.3, "highest_NQR_line_MHz": 5.16}, "Ni2": {"Vzz_1e21_V_per_m2": -5.76, "asymmetry": 0.23, "isotope": "61Ni", "quadrupole_coupling_size_MHz": 22.5, "highest_NQR_line_MHz": 11.4}, "Ni3": {"Vzz_1e21_V_per_m2": 2.23, "asymmetry": 0.08, "isotope": "61Ni", "quadrupole_coupling_size_MHz": 8.72, "highest_NQR_line_MHz": 4.36}, "Ni4": {"Vzz_1e21_V_per_m2": 2.84, "asymmetry": 0.09, "isotope": "61Ni", "quadrupole_coupling_size_MHz": 11.1, "highest_NQR_line_MHz": 5.56}, "Ni5": {"Vzz_1e21_V_per_m2": 2.7, "asymmetry": 0.01, "isotope": "61Ni", "quadrupole_coupling_size_MHz": 10.6, "highest_NQR_line_MHz": 5.29}, "Ni6": {"Vzz_1e21_V_per_m2": -0.77, "asymmetry": 0.15, "isotope": "61Ni", "quadrupole_coupling_size_MHz": 3.0, "highest_NQR_line_MHz": 1.51}, "Al1": {"Vzz_1e21_V_per_m2": 0.81, "asymmetry": 0.54, "Vzz_axis": "towards a neighbouring O", "isotope": "27Al", "quadrupole_coupling_size_MHz": 2.88, "highest_NQR_line_MHz": 0.822}, "Al2": {"Vzz_1e21_V_per_m2": -0.36, "asymmetry": 0.6, "Vzz_axis": "at 53° to its shortest bond (to O)", "isotope": "27Al", "quadrupole_coupling_size_MHz": 1.29, "highest_NQR_line_MHz": 0.364}, "Al3": {"Vzz_1e21_V_per_m2": 0.62, "asymmetry": 0.22, "Vzz_axis": "at 81° to its shortest bond (to O)", "isotope": "27Al", "quadrupole_coupling_size_MHz": 2.19, "highest_NQR_line_MHz": 0.652}, "Al4": {"Vzz_1e21_V_per_m2": 0.66, "asymmetry": 0.91, "Vzz_axis": "at 74° to its shortest bond (to O)", "isotope": "27Al", "quadrupole_coupling_size_MHz": 2.34, "highest_NQR_line_MHz": 0.627}, "Al5": {"Vzz_1e21_V_per_m2": -0.59, "asymmetry": 0.34, "Vzz_axis": "at 57° to its shortest bond (to O)", "isotope": "27Al", "quadrupole_coupling_size_MHz": 2.1, "highest_NQR_line_MHz": 0.618}, "Al6": {"Vzz_1e21_V_per_m2": 0.64, "asymmetry": 0.01, "Vzz_axis": "at 83° to its shortest bond (to O)", "isotope": "27Al", "quadrupole_coupling_size_MHz": 2.28, "highest_NQR_line_MHz": 0.684}, "Al7": {"Vzz_1e21_V_per_m2": 1.8, "asymmetry": 0.54, "Vzz_axis": "towards a neighbouring O", "isotope": "27Al", "quadrupole_coupling_size_MHz": 6.37, "highest_NQR_line_MHz": 1.82}, "Al8": {"Vzz_1e21_V_per_m2": -1.67, "asymmetry": 0.82, "Vzz_axis": "towards a neighbouring O", "isotope": "27Al", "quadrupole_coupling_size_MHz": 5.92, "highest_NQR_line_MHz": 1.61}, "Al9": {"Vzz_1e21_V_per_m2": -1.43, "asymmetry": 0.11, "Vzz_axis": "at 15° to its shortest bond (to O)", "isotope": "27Al", "quadrupole_coupling_size_MHz": 5.07, "highest_NQR_line_MHz": 1.52}, "O1": {"Vzz_1e21_V_per_m2": 2.19, "asymmetry": 0.41, "isotope": "17O", "quadrupole_coupling_size_MHz": 1.36, "highest_NQR_line_MHz": 0.395}, "O2": {"Vzz_1e21_V_per_m2": 3.59, "asymmetry": 0.45, "isotope": "17O", "quadrupole_coupling_size_MHz": 2.22, "highest_NQR_line_MHz": 0.643}, "O3": {"Vzz_1e21_V_per_m2": 3.05, "asymmetry": 0.61, "isotope": "17O", "quadrupole_coupling_size_MHz": 1.89, "highest_NQR_line_MHz": 0.532}, "O4": {"Vzz_1e21_V_per_m2": 3.81, "asymmetry": 0.38, "isotope": "17O", "quadrupole_coupling_size_MHz": 2.36, "highest_NQR_line_MHz": 0.688}, "O5": {"Vzz_1e21_V_per_m2": 3.45, "asymmetry": 0.55, "isotope": "17O", "quadrupole_coupling_size_MHz": 2.13, "highest_NQR_line_MHz": 0.608}, "O6": {"Vzz_1e21_V_per_m2": 3.66, "asymmetry": 0.58, "isotope": "17O", "quadrupole_coupling_size_MHz": 2.26, "highest_NQR_line_MHz": 0.643}, "O7": {"Vzz_1e21_V_per_m2": 4.57, "asymmetry": 0.14, "isotope": "17O", "quadrupole_coupling_size_MHz": 2.83, "highest_NQR_line_MHz": 0.846}, "O8": {"Vzz_1e21_V_per_m2": 3.87, "asymmetry": 0.55, "isotope": "17O", "quadrupole_coupling_size_MHz": 2.4, "highest_NQR_line_MHz": 0.683}, "O9": {"Vzz_1e21_V_per_m2": 3.24, "asymmetry": 0.59, "isotope": "17O", "quadrupole_coupling_size_MHz": 2.01, "highest_NQR_line_MHz": 0.568}, "O10": {"Vzz_1e21_V_per_m2": 1.46, "asymmetry": 0.33, "isotope": "17O", "quadrupole_coupling_size_MHz": 0.903, "highest_NQR_line_MHz": 0.266}, "O11": {"Vzz_1e21_V_per_m2": 4.01, "asymmetry": 0.43, "isotope": "17O", "quadrupole_coupling_size_MHz": 2.48, "highest_NQR_line_MHz": 0.721}, "O12": {"Vzz_1e21_V_per_m2": 3.86, "asymmetry": 0.48, "isotope": "17O", "quadrupole_coupling_size_MHz": 2.39, "highest_NQR_line_MHz": 0.687}, "O13": {"Vzz_1e21_V_per_m2": 3.84, "asymmetry": 0.27, "isotope": "17O", "quadrupole_coupling_size_MHz": 2.38, "highest_NQR_line_MHz": 0.704}, "O14": {"Vzz_1e21_V_per_m2": 3.12, "asymmetry": 0.34, "isotope": "17O", "quadrupole_coupling_size_MHz": 1.93, "highest_NQR_line_MHz": 0.568}, "O15": {"Vzz_1e21_V_per_m2": 4.05, "asymmetry": 0.29, "isotope": "17O", "quadrupole_coupling_size_MHz": 2.5, "highest_NQR_line_MHz": 0.739}, "O16": {"Vzz_1e21_V_per_m2": 3.55, "asymmetry": 0.33, "isotope": "17O", "quadrupole_coupling_size_MHz": 2.2, "highest_NQR_line_MHz": 0.645}, "O17": {"Vzz_1e21_V_per_m2": 3.58, "asymmetry": 0.26, "isotope": "17O", "quadrupole_coupling_size_MHz": 2.22, "highest_NQR_line_MHz": 0.656}, "O18": {"Vzz_1e21_V_per_m2": 3.18, "asymmetry": 0.32, "isotope": "17O", "quadrupole_coupling_size_MHz": 1.97, "highest_NQR_line_MHz": 0.578}}}, "ground_state": {"method": "r²SCAN+U", "program": "our DFT code", "energy_above_hull_meV_per_atom": 28, "magnetic_order": "antiferromagnetic"}, "notes_on_the_results": {"notes": ["By Löwdin's projections, Al7's p orbital along the axis of Vzz holds 0.42 electrons, and the two across it 0.44 each on average; Al8's p orbital along the axis of Vzz holds 0.45 electrons, and the two across it 0.43 each on average; Al9's p orbital along the axis of Vzz holds 0.44 electrons, and the two across it 0.43 each on average. These counts move charge from anions to cations, so they compare only between sites with like neighbours, and to about 0.03 electron. In our tests an imbalance of under 0.2 electron followed the gradient poorly.", "The gradient at Ni1, Ni2, Ni3, Ni4, Ni5 and Ni6 is less sure than the known error says. In our repeats of gradients over 0.3 × 10²¹ V/m² that passed our other checks, our DFT code's and VASP's sizes differed by over a quarter at 17 of 48 sites of Ni and 12 of 44 of Ir, against 4% of all others.", "Where the asymmetry is near 1, Vzz's sign and axis say little.", "The remaining notes are on the crystal's structure and ground state.", "The crystal lies 28 meV per atom above another structure of this formula, one from OQMD in space group P4_122."]}, "run_times": {"this_property": ["Our DFT code, r²SCAN+U single point with electric field gradients (84 atoms, 60 k-points, spin-polarised): 21 min on 16 vCPUs (AMD EPYC).", "Our DFT code, r²SCAN+U single point (84 atoms, 60 k-points, spin-polarised): 18 min on 16 vCPUs (AMD EPYC).", "Together these used 10 vCPU-hours."]}}